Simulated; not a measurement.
{"formula": "CsTl2WCl8", "space_group": "P2/m", "property": "refractive index and optical absorption", "method": {"name": "r²SCAN+U+rVV10 by independent particles, moved to HSE06's gap, without excitons, local fields, phonons or spin–orbit coupling", "program": "dft", "known_error": "We have no test on magnets, and in our tests on 54 other crystals with direct gaps over 1.2 eV, it missed the refractive index measured below the gap by 3% on average."}, "notes": ["In a magnet one shift for all transitions is crude, and those within an ion's own shell, which colour many such crystals, are missing. With Tl, spin–orbit coupling could lower the edge by anything from almost nothing to about 1.2 eV, and no value from this spectrum is corrected for that. If p, d or f levels of Tl and W form a band edge, spin–orbit coupling mixes them, which can brighten a weak or forbidden transition, though not one that parity forbids, and can shrink the spread between polarisations.", "Spin–orbit coupling, which is left out, may change the gap and this spectrum.", "The onsets share the error of HSE06's gap. In our one test on a magnet of a 4d or 5d metal HSE06's gap was about 2 eV wider than the measured one, and in 44 magnetic insulators of 3d metals it missed by 0.7 eV on average.", "The remaining notes are on the crystal's structure and ground state.", "The magnetic orders were compared without spin–orbit coupling, which is strong on W, and can change which is lowest.", "r²SCAN+U+rVV10 can choose the wrong magnetic order, or give one to a crystal that really has none.", "A U can give moments to a compound with one d electron that really has none, as it does the metal SrVO₃, and VO₂, whose ions really pair."], "caution": "Some of these results are doubtful; see the notes after them.", "values": {"refractive_index_at_long_wavelengths": 2.21, "electronic_permittivity": 4.89, "refractive_index_at_589_nm": 2.04, "refractive_index_at_589_nm_by_polarisation": {"at 40° from c": 1.94, "along b": 2.12, "at 19° from a": 2.1}, "birefringence_at_long_wavelengths": 0.395, "birefringence_at_589_nm": 0.175, "abbe_number": null, "onset_of_direct_absorption_at_1_per_μm_eV": 1.31, "onset_above_band_gap_eV": 0.04, "onset_of_direct_absorption_at_10_per_μm_eV": 1.55, "direct_absorption_at_589_nm_per_μm": 7.1, "efficiency_of_an_ideal_solar_cell_0.5_μm_thick_by_direct_absorption_percent": 31.6}, "structure": {"cell": {"a": 5.821, "b": 9.707, "c": 7.019, "beta": 111.43}, "sites": [["Cs", "1a", 0, 0, 0], ["Tl", "2l", 0.5, 0.229, 0.5], ["W", "1b", 0, 0.5, 0], ["Cl", "2m", 0.3653, 0, 0.7001], ["Cl", "2n", 0.4129, 0.5, 0.1988], ["Cl", "4o", 0.0619, 0.3258, 0.7861]], "relaxed_in": "r²SCAN+U+rVV10 (U = 3 eV on W)", "starting_structure": "a calculated one from the Alexandria database"}, "ground_state": {"method": "r²SCAN+U+rVV10", "program": "dft", "energy_above_hull_meV_per_atom": 108, "magnetic_order": "antiferromagnetic"}, "notes_on_the_results": {"notes": ["Every transition is moved up by 0.45 eV, which makes the least direct gap 1.29 eV, as in HSE06. The band gap in HSE06 is 1.26 eV, and without phonons nothing is absorbed between the two.", "The transition across r²SCAN+U+rVV10's least direct gap is weak: its Kane energy 2|p|²/m is 0.28 eV, as a mean over polarisations. No transition at that point up to 3.0 eV higher has a mean Kane energy of 1 eV.", "Some polarisation reaches 1 per μm at 1.29 eV, and at 1.91 eV all of them do, a spread of 0.62 eV. The first polarisation lies at 46° from c and the last at 25° from a, 90° apart.", "Up to 8 eV, the mean ε₂, smoothed by 0.1 eV, has 6 peaks, of which the lowest in energy and the most prominent are 4.2 at 1.7 eV, 2.4 at 2.4 eV, 1.6 at 3.8 eV and 4.5 at 6.6 eV.", "Light of 589 nm lies above the direct gap, so the index there is the real part of a complex one, which we haven't tested and which can change fast with the wavelength. The mean index rises by 0.0053 from 656 to 486 nm, for an Abbe number of 197.2, which doesn't count, since the crystal absorbs at or near those wavelengths.", "Sunlight (AM1.5G) offers 37.0 mA/cm² above the band gap of 1.26 eV, of which a film 500 nm thick on a mirror, with no reflection at its front, absorbs 35.5. With only the radiative loss of a perfect absorber with that gap, a film's efficiency would be 31.6%.", "The remaining notes are on the crystal's structure and ground state.", "The gap in r²SCAN+U+rVV10 may be too narrow, but a U on Mo or W can also open a gap in a crystal that is really a metal."]}, "run_times": {"this_property": ["HSE06 single point with band energies, 2 runs (24 atoms, 18 k-points, bands at 7 k-points, spin-polarised): 65 to 80 s each on 32 vCPUs (Intel Xeon).", "PBEsol+U single point, 2 runs (24 atoms, 4 k-points, spin-polarised): 18 to 20 s each on 4 vCPUs (Intel Xeon).", "PBEsol+U search for the lowest filling of the orbitals (24 atoms, 4 k-points, spin-polarised, light settings): 2.3 min on 4 vCPUs (Intel Xeon).", "r²SCAN+U+rVV10 single point with independent-particle optics (24 atoms, 60 k-points, 30-point k-mesh for the optics, 244 bands, k·p interpolation between the k-points, spin-polarised): 3.2 min on 16 vCPUs (Intel Xeon).", "r²SCAN+U+rVV10 single point with independent-particle optics (24 atoms, 60 k-points, 1 k-point for the optics, 48 empty bands, spin-polarised): 87 s on 16 vCPUs (Intel Xeon).", "Together these used 2.7 vCPU-hours."]}}